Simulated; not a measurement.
{"formula": "CaIrSiN", "space_group": "P4/nmm", "property": "optical response and colour of a metal", "method": {"name": "r²SCAN", "program": "dft", "known_error": "In our tests on 21 metals, its reflectance near 633 nm missed the measured one by 4 percentage points in the median, but by 19 to 28 in copper, TiN and AuAl₂, and in an earlier test by 38 in VN."}, "notes": ["The spectrum is that of independent particles, without local fields or spin–orbit coupling. The free electrons' damping isn't calculated, but taken as 0.1 eV. The transitions between bands are smeared by 0.1 eV, and their lifetimes, which would smooth peaks and dips, are left out.", "A reflectance is a flat surface's at normal incidence, and the colour is that of its mirror reflection in daylight. They and ε are means over polarisations. The film is free-standing and has that mean ε, and the sunlight is AM1.5G. The sphere is far smaller than the wavelength, and a value for a range is a mean over photon energy. The dip is the lowest clear local minimum from 390 to 750 nm, and its place is only rough.", "The lowest plasmon is taken as the first energy at which ε₁ rises through zero with an ε₂ under 2, or under 5 if that zero is sharp. The strongest peak of energy loss can lie far higher. Over 8 eV ε₁ often grazes zero, so the plasmon can be many eV wide, and another zero could have counted. Its energy hasn't been tested against measurement."], "structure": {"origin_choice": 2, "cell": {"a": 3.918, "c": 8.265}, "sites": [["Ca", "2c", 0.25, 0.25, 0.3591], ["Ir", "2a", 0.75, 0.25, 0], ["Si", "2c", 0.25, 0.25, 0.8412], ["N", "2c", 0.25, 0.25, 0.6386]], "relaxed_in": "r²SCAN", "starting_structure": "a guess, made by putting other elements into another crystal's structure, and relaxing or resizing it with learned potentials"}, "values": {"unscreened_plasma_energy_of_free_electrons_eV": 2.48, "least_unscreened_plasma_energy_over_polarisations_eV": 1.17, "polarisation_of_plasmon_and_onset": "across c", "lowest_plasmon_eV": 18.12, "interband_onset_eV": null, "reflectance_percent": {"450 nm": 24, "550 nm": 39, "633 nm": 44, "650 nm": 45}, "permittivity_at_633_nm": {"ε1": 3.4, "ε2": 9.4}, "dip_in_reflectance": {"wavelength_nm": 450, "reflectance_percent": 24}, "interband_ε2": {"0.5 eV": 5.3, "0.75 eV": 11, "1 eV": 24, "1.25 eV": 10, "1.5 eV": 8.5, "2 eV": 8.9, "3 eV": 7.2, "5 eV": 5.7}, "colour_CIELAB": {"L*": 69, "a*": 0, "b*": 18, "C*": 18}, "sunlight_absorbed_by_an_opaque_piece_percent": 59, "daylight_through_a_10_nm_film_percent": 48, "width_of_hyperbolic_range_eV": 0.09, "absorption_of_a_small_sphere_in_water_um2_per_um3": {"400 to 700 nm": 19, "700 to 1350 nm": 6.1}, "mean_interband_ε2_from_800_to_2500_nm": 12}, "ground_state": {"method": "r²SCAN", "program": "dft", "energy_above_hull_meV_per_atom": 0, "magnetic_order": "none"}, "notes_on_the_results": {"notes": ["The free electrons' plasma energy is 2.48 eV (2.9 across c and 1.2 along c). The plasmon is given for light polarised across c, where the crystal conducts best. That polarisation's ε₁ first rises through zero at 0.58 eV, but with an ε₂ of 10 that is too damped to count as a plasmon. The lowest zero that is sharp, or has little loss, is the plasmon at 18.12 eV.", "Up to 8 eV, the mean ε₂ of the transitions between bands has local peaks of 25 at 1.0 eV and 11 at 1.8 eV. For light polarised across c, the ε₂ of the transitions between bands is already over 1 at 0.3 eV, the lowest energy that is looked at, so no onset is given. A clear window, in which it stays under 1 just above the plasmon, is looked for only where the plasmon lies under 5 eV.", "At 633 nm, by axis, ε is −2.2 + 10i across c and 15 + 8.2i along c. Depending on the polarisation, it reflects 47% across c and 38% along c, a contrast of 9 points.", "Between 0.5 and 5 eV, a small sphere of it in water absorbs with its most prominent peak at 2.42 eV, where its cross-section for each volume is 27 μm² per μm³ and ε is −0.29 + 4.7i for the polarisation that absorbs most. By 5 eV that cross-section has risen further, to 48. The sphere's plasmon needs ε₁ near −3.5 and a small ε₂.", "From 0.37 eV to 0.46 eV the crystal is hyperbolic: ε₁ is negative for one polarisation and positive for another, and in both larger in size than ε₂. The loss matters least at 0.40 eV, where ε is −30 + 27i across c and 3.9 + 2.0i along c. Its lower end is set by the positive ε₁, and just beyond it ε is 2.1 + 2.7i along c. Its upper end is set by the negative ε₁, and just beyond it ε is −17 + 17i across c."]}, "run_times": {"this_property": ["r²SCAN single point with independent-particle optics (8 atoms, 486 k-points, 59 empty bands, k·p interpolation between the k-points): 12 min on 4 vCPUs (AMD EPYC)."]}}